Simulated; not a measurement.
{"formula": "Cu2BeGeSe4", "space_group": "I-42m", "property": "orbital make-up of the electronic states", "method": {"name": "r²SCAN, with Löwdin's projections of the states", "program": "our DFT code", "known_error": "In our tests on 61 crystals, our DFT code and VASP agreed within 0.05 eV on a centre and 1 point on a share nine times in ten, but another choice of orbitals often changes a share by 10 to 60% of itself, and typically moves a centre by 0.1 eV, or by 0.3 for an early metal's d and 0.7 for a metal's p."}, "notes": ["Our DFT code projects the states on free atoms' orbitals, made orthogonal by Löwdin's method, and our own script averages over energy, so counts and shares are approximate.", "A shell's centre is the mean energy of the middle 80% of its filled states, over all its element's atoms, and its marks are the means around their 10% and 90% points. Its count includes its share of the bonds, so a formally empty shell has one too.", "Energies are from the Fermi level, and states are counted down to −12 eV, or −17 for Ge 4s, Ge 4p and Se 4p. A shell may have gaps between its marks, so its centre is a mean and needn't be a level. Weight in a distant band can pull a mark far out, and the centre too.", "Densities of states are of both spins, and are converged to about 5%, except beside narrow peaks and in dips. Those at the Fermi level are averaged over about 0.1 eV, so beside a steep edge they take in its tail.", "The rest of the states lies in shells that aren't named, such as most elements' outer s, or in no orbital, as between the atoms. Most metals' empty p shells aren't projected on, so their neighbours' counts and shares take in part of that weight.", "These states are calculated without spin–orbit coupling, which would split Se 4p.", "The remaining notes are on the crystal's structure and ground state.", "r²SCAN puts Cu's and Ag's filled d levels too high, so such a compound's gap is typically 0.6 to 1.1 eV too narrow, and can close."], "structure": {"cell": {"a": 5.382, "c": 11.213}, "sites": [["Cu", "4d", 0, 0.5, 0.25], ["Be", "2a", 0, 0, 0], ["Ge", "2b", 0, 0, 0.5], ["Se", "8i", 0.238, 0.238, 0.1225]], "relaxed_in": "r²SCAN", "starting_structure": "a calculated one, made by putting other elements into a structure from the Materials Project or the Crystallography Open Database and relaxing it with the learned potential PET-OMat"}, "values": {"filled_shells": {"Cu 3d": {"electrons_per_atom": 9.8, "centre_eV": -2.24, "lower_mark_eV": -4.0, "upper_mark_eV": -1.1}, "Ge 4s": {"electrons_per_atom": 1.4, "centre_eV": -10.16, "lower_mark_eV": -15.2, "upper_mark_eV": -5.8}, "Ge 4p": {"electrons_per_atom": 2.2, "centre_eV": null, "lower_mark_eV": null, "upper_mark_eV": -2.6}, "Se 4p": {"electrons_per_atom": 4.6, "centre_eV": -4.15, "lower_mark_eV": -6.5, "upper_mark_eV": -1.1}}, "states_at_the_fermi_level_per_eV_per_atom": 0.017, "mean_states_per_eV_per_atom_in_ranges_from_the_fermi_level": {"−1.5 to 0 eV": 0.54, "−0.3 to 0 eV": 0.082, "0 to 0.3 eV": 0.028, "0 to 1.5 eV": 0.16}, "shares_at_the_fermi_level_percent": {"Se 4p": 53, "Cu 3d": 33, "Ge 4s": 6, "the rest": 7}, "states_at_the_fermi_level_per_eV_per_atom_of_its_element": {"Cu 3d": 0.022, "Ge 4s": 0.009, "Ge 4p": 0.001, "Se 4p": 0.018}}, "ground_state": {"method": "r²SCAN", "program": "our DFT code", "energy_above_hull_meV_per_atom": 36, "magnetic_order": "none"}, "repeats": [{"of": "the analysis of the shells", "report": ["Where the record gives no value, any figure that this repeat has for it isn't a value either.", "Our own script projected VASP's r²SCAN states of our DFT code's structure on free atoms' orbitals, made orthogonal by Löwdin's method, so counts and shares are approximate.", "Filled states per atom, of the shells that this analysis covers, with their centre, and in brackets their mean energies around the 10% and the 90% mark: Cu 3d, 9.8 electrons at −2.23 eV (−3.95 to −1.06); Ge 4s, 1.4 electrons at −10.13 eV (−15.15 to −5.71); Ge 4p, 2.2 electrons at −6.20 eV (−14.23 to −2.55); Se 4p, 4.6 electrons at −4.14 eV (−6.49 to −1.13).", "Energies are from the Fermi level, and states are counted down to −12 eV, or −17 for Ge 4s, Ge 4p and Se 4p. A shell may have gaps between its marks, and a little weight in a distant band can pull either one far out."]}, {"of": "the analysis of the Fermi level", "report": ["Where the record gives no value, any figure that this repeat has for it isn't a value either.", "Our own script projected VASP's r²SCAN states of our DFT code's structure on free atoms' orbitals, made orthogonal by Löwdin's method, so counts and shares are approximate.", "States at the Fermi level, per eV and per atom of each element: Cu 3d 0.023, Ge 4s 0.007, Ge 4p 0.001 and Se 4p 0.018. So the states there are 34% Cu 3d, 5% Ge 4s, 54% Se 4p and 6% in other orbitals.", "All the states, of both spins, per eV and atom: 0.017 at the Fermi level. Below it they average 0.086 over 0.3 eV and 0.547 over 1.5 eV, and above it 0.027 and 0.158.", "Within 1.5 eV of the Fermi level, and averaged over about 0.1 eV, that density is highest (1.18) at the lower end of that range. It is lowest (0.011) at +0.05 eV."]}], "notes_on_the_results": {"notes": ["Part of Ge 4p lies far down, among the s bands, which pull its lower mark down to −14.2 eV, and can pull its centre too, which comes out at −6.23 eV, so neither is given as a value.", "Within 1.5 eV of the Fermi level the density of states, per eV and atom and averaged over about 0.1 eV, is highest (1.16) at the lower end of that range. Within 1.5 eV of the Fermi level it is lowest (0.011) at +0.05 eV."]}, "run_times": {"this_property": ["Our DFT code, r²SCAN single point with density of states (8 atoms, 8×8×8 k-mesh, 14×14×14 k-mesh for the density of states): 25 s on 16 vCPUs (AMD EPYC)."]}}